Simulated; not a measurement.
{"molecule": "ZrOCl2", "what": "The cross section and rate for the ionisation of dichlorooxozirconium by electrons, with its polarisability, in the gas", "formula": "Cl2OZr", "about": "Each species is calculated as one molecule in vacuum, in its lowest form found. Molecules are chosen to fill series, and some have never been made.", "series": ["The ions of MOCl2, in the gas", "The ions of Zr(O)X2, in the gas", "The ions of ZrOClₙ, in the gas"], "method": {"structure": "The lowest form found of the neutral, a singlet, from starts that the learned potential OrbMol-v2 proposed. It was relaxed in ωB97X-D3(BJ), in PySCF.", "cross_section": "The binary-encounter-Bethe (BEB) model of Kim and Rudd (Phys. Rev. A 50, 3954), a formula with no fitted constant, on the binding and kinetic energies of Hartree–Fock orbitals from PySCF 2.15.1. Those are in def2-TZVP. The level with the largest share (71%) of the orbital that ωB97X-D3(BJ)'s ion lacks is moved to ωB97M-V's vertical ionisation energy, as is any that lies above that, and the others keep Hartree–Fock's energies, which are often too deep. The rates depend strongly on those levels, so they're rougher than the peak. It's the total over all the ions that a collision gives, but leaves out excitation followed by autoionisation. Orbitals of like energies are listed together. Atoms beyond Ne have that basis uncontracted, and SBKJC core potentials, after Huo and Kim (Chem. Phys. Lett. 319, 576). Ionisation from those cores is left out.", "on_G₀W₀'s_levels": "The same sum, on ωB97X-D3(BJ)'s orbitals in that basis, with their binding energies from PySCF's G₀W₀ (density-fitted, by analytic continuation), and with no level moved. Each estimates a band of the photoelectron spectrum, without spin–orbit coupling, though beyond about 20 eV a real band often breaks up into satellites. Levels that DFT puts deeper than 40 eV only keep DFT's energies, and are marked so. A level's make-up is Löwdin's, in the free atoms' orbitals.", "dipole_and_polarisability": "ωB97M-V without its VV10 term, in PySCF, with all electrons in x2c-TZVPPall and diffuse functions. The polarisability is the electronic part alone, from the dipole in small static fields."}, "checks_against_measurements": ["On 1 measured peak cross section of a transition metal's compound, BEB on Hartree–Fock's levels is off by 0.30 Å² (2.0%), but that is too few to judge. BEB on G₀W₀'s levels is off by 9.7%.", "The rates, and the cross sections away from the peak, aren't checked.", "On 23 measured first photoelectron bands of transition metals' compounds (mostly closed shells), G₀W₀ is off by a mean of 0.25 eV (2.6%) and at most 0.7 eV, which passes the limit of 5% that was set beforehand. Their deeper levels aren't checked.", "On 16 measured polarisabilities (of hydrides, halides, three metallocenes and OsO4), ωB97M-V is off by a mean of 0.31 Å³ (3.6%), which passes the limit of 6% that was set beforehand, as do its trends. It had no case like this one, so this counts as unchecked."], "vertical_ionisation_energy_eV": {"ωB97M-V": 11.41, "PBE0-D3(BJ)": 11.04, "r²SCAN-D4": 10.79, "B2GP-PLYP-D3(BJ)": 11.69, "CCSD(T)": 11.6}, "Hartree–Fock_orbitals_[binding_eV,kinetic_eV,electrons]": [[12.6, 34.5, 4, "moved to the ionisation energy"], [12.9, 26.9, 4], [13.3, 25.2, 2], [13.7, 47.3, 2], [14.2, 50.3, 2], [14.4, 25.7, 2], [14.6, 37.3, 2], [29.2, 16.4, 4], [31.8, 79.0, 2], [43.3, 40.9, 4], [44.9, 42.1, 2], [70.7, 27.6, 2], [559.2, 794.6, 2]], "BEB_cross_section_Å²": {"12 eV": 0.107, "15 eV": 1.28, "20 eV": 4.12, "30 eV": 7.66, "50 eV": 10.6, "70 eV": 11.3, "100 eV": 11.1, "200 eV": 8.9, "500 eV": 5.26, "1000 eV": 3.2}, "its_peak": {"eV": 76, "Å²": 11.3}, "BEB_rate_coefficient_for_Maxwellian_electrons_m³_per_s": {"kT = 2 eV": {"value": 1.7e-16, "with_the_methods'_highest_and_lowest_ionisation_energies": [1.5e-16, 2.1e-16]}, "kT = 3 eV": {"value": 1.8e-15, "with_the_methods'_highest_and_lowest_ionisation_energies": [1.7e-15, 2e-15]}, "kT = 5 eV": {"value": 1.4e-14, "with_the_methods'_highest_and_lowest_ionisation_energies": [1.3e-14, 1.5e-14]}, "kT = 10 eV": {"value": 7.6e-14, "with_the_methods'_highest_and_lowest_ionisation_energies": [7.4e-14, 8e-14]}}, "on_G₀W₀'s_levels": {"G₀W₀_levels_[binding_eV,kinetic_eV,electrons,make-up]": [[11.6, 40.5, 4, "60% Cl 3p, 36% O 2p"], [12.1, 27.4, 4, "86% Cl 3p"], [12.5, 23.6, 2, "84% Cl 3p"], [12.7, 46.5, 4, "51% O 2p, 25% Cl 3p"], [13.4, 25.4, 2, "80% Cl 3p"], [13.4, 36.5, 2, "43% Cl 3p, 30% O 2p"], [24.5, 16.9, 4, "90% Cl 3s"], [26.8, 80.7, 2, "75% O 2s"], [38.9, 40.9, 6, "94% Zr 4p"], [62.3, 27.7, 2, "97% Zr 4s", "DFT's"], [522.9, 793.9, 2, "100% O 1s", "DFT's"]], "BEB_cross_section_Å²": {"12 eV": 0.0584, "15 eV": 1.79, "20 eV": 4.87, "30 eV": 8.75, "50 eV": 11.9, "70 eV": 12.6, "100 eV": 12.3, "200 eV": 9.78, "500 eV": 5.75, "1000 eV": 3.48}, "its_peak": {"eV": 74, "Å²": 12.6}, "BEB_rate_coefficient_for_Maxwellian_electrons_m³_per_s": {"kT = 2 eV": 2.2e-16, "kT = 3 eV": 2.2e-15, "kT = 5 eV": 1.6e-14, "kT = 10 eV": 8.7e-14}, "agreement": "Its first level, at 11.61 eV, is 2% above ωB97M-V's vertical ionisation energy. Its peak is 11% above that on Hartree–Fock's levels, and its rate at kT = 3 eV is 24% above theirs."}, "in_ωB97M-V": {"dipole_moment_D": 2.06, "mean_polarisability_Å³": 9.97}, "atoms_in_ωB97X-D3(BJ)_Å": "Zr 0.000 0.000 0.000; O -0.593 0.125 -1.609; Cl 1.607 1.649 0.596; Cl -1.360 -1.285 1.469", "run_times": ["ωB97X-D3(BJ) relaxations of a neutral species, with its vibrations, and its single points in four functionals and with spin–orbit coupling, and its ions at that structure, its Hartree–Fock orbitals and its dipole in small fields, in PySCF (4 atoms): 322 s on 4 vCPUs (AMD EPYC).", "ωB97X-D3(BJ) single points of a neutral and its cation, with the neutral's Hartree–Fock orbitals and G0W0 levels, in PySCF (4 atoms): 52 s on 4 vCPUs (Intel Xeon)."]}